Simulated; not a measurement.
{"material": "amorphous Al₄₃Si₂₁Hf₁₈Ta₁₈ oxide", "nominal_atomic_percent": {"Al": 14.96, "Hf": 6.26, "O": 65.22, "Si": 7.3, "Ta": 6.26}, "how_its_cells_were_made": "The learned potential PET-MAD-S 1.6 cooled 6 melts of about 101 atoms (starting temperature 3000 to 3400 K) at 66 to 75 K/ps, with its pressure corrected to DFT's, to 45% of their starting temperature, and then to 300 K in a few ps. VASP, in r²SCAN+rVV10 without spin, then relaxed each glass's atoms and volume at 0 K. Springs kept the hot anions from pairing. So fast a quench leaves more disorder than a real glass has, and the composition may really crystallise or unmix.", "cell": "Number 3 of 6. One cell's values scatter about the glass's.", "atoms_in_the_cell": {"Al": 14, "Hf": 7, "O": 64, "Si": 7, "Ta": 6}, "structure": {"method": "A learned potential's quench, last relaxed in r²SCAN+rVV10 by our DFT code.", "cubic_cell_side_angstrom": 10.536, "positions_angstrom": {"Al": [[8.42, 0.72, 4.14], [3.33, 7.32, 8.29], [2.87, 1.58, 0.57], [7.4, 8.8, 5.22], [0.4, 8.47, 8.56], [1.87, 7.03, 3.64], [5.03, 3.04, 5.4], [8.23, 7.27, 7.52], [5.78, 8.9, 8.26], [0.63, 0.75, 2.53], [2.02, 1.62, 5.39], [8.04, 6.73, 2.97], [6.3, 5.69, 0.54], [5.16, 8.08, 3.39]], "Hf": [[2.32, 4.87, 6.15], [10.14, 3.32, 0.7], [5.08, 0.06, 5.94], [2.28, 10.21, 7.45], [2.32, 3.48, 2.91], [8.02, 1.01, 1.1], [5.06, 0.63, 2.71]], "O": [[3.79, 1.48, 7.28], [8.93, 7.41, 1.67], [0.99, 5.69, 7.62], [1.3, 6.94, 1.91], [4.1, 4.92, 2.53], [2.1, 5.37, 4.17], [7.22, 5.93, 6.94], [8.31, 3.11, 1.19], [0.2, 8.35, 10.47], [7.59, 6.39, 10.25], [8.73, 2.44, 4.59], [5.28, 6.42, 4.46], [8.75, 5.56, 4.07], [6.28, 0.07, 7.78], [6.11, 8.27, 6.3], [7.07, 8.03, 3.68], [2.65, 3.75, 8.12], [4.85, 9.59, 4.19], [4.92, 9.2, 9.75], [6.62, 5.75, 2.34], [5.28, 9.05, 1.85], [3.61, 0.09, 1.05], [5.08, 7.03, 8.28], [0.17, 3.88, 2.69], [4.11, 2.41, 9.89], [9.57, 1.47, 10.27], [5.98, 1.48, 0.85], [0.39, 3.18, 9.18], [7.22, 10.5, 5.31], [0.4, 4.05, 5.65], [9.45, 0.9, 2.52], [4.11, 9.33, 7.33], [8.07, 9.66, 0.32], [2.26, 4.47, 0.95], [9.74, 10.08, 4.68], [1.12, 9.68, 2.11], [4.66, 4.54, 6.39], [1.33, 1.75, 3.8], [6.2, 2.21, 6.47], [0.67, 8.93, 6.73], [2.13, 8.51, 8.64], [3.26, 6.63, 6.62], [1.04, 1.49, 6.9], [1.25, 1.96, 1.28], [8.85, 8.05, 5.98], [10.41, 5.22, 10.44], [2.83, 8.27, 0.63], [9.62, 7.33, 8.6], [2.75, 6.17, 9.67], [6.71, 2.34, 9.07], [8.62, 1.54, 7.59], [4.79, 1.5, 4.5], [2.19, 1.21, 9.29], [3.0, 3.13, 5.11], [7.44, 8.37, 8.64], [0.57, 7.78, 4.45], [0.13, 10.22, 8.67], [5.74, 4.15, 0.18], [3.48, 7.4, 2.96], [4.86, 6.69, 0.62], [2.73, 0.02, 5.54], [7.05, 0.67, 2.89], [3.67, 2.25, 2.13], [5.92, 3.85, 4.12]], "Si": [[10.3, 8.77, 5.41], [4.24, 9.19, 0.61], [1.24, 8.42, 1.17], [3.19, 2.28, 8.51], [5.48, 5.15, 3.39], [5.72, 2.65, 10.3], [6.98, 1.53, 7.69]], "Ta": [[9.69, 3.97, 4.3], [10.28, 1.46, 8.46], [3.2, 6.19, 1.2], [5.44, 6.29, 6.53], [1.28, 4.94, 9.25], [8.65, 7.94, 10.4]]}}, "density": {"method": "The volume that VASP's r²SCAN+rVV10 gave after the learned potential's quench.", "known_error": "It was 4% from the measured density (root mean square) in 45 oxide glasses and dense films.", "g_per_cm3": 5.58}, "thermal_conductivity": {"method": "Calculated by the harmonic theory of Allen and Feldman, in r²SCAN+rVV10 without spin, by our plane-wave PAW DFT code. That relaxed the cell's atoms again at its volume, to 0.003 eV/Å, and found its force constants by perturbation theory, at 500 eV and Γ. They were interpolated to 4×4×4 wavevectors, with the long-ranged forces of the Born charges. A mode's diffusivity sums its couplings to the others by the heat flux, and we gave that sum's delta function a Gaussian's standard deviation of 1.4 meV, which is four spacings of the lower half of the modes. The modes have Bose–Einstein statistics, and the structure is frozen at every temperature. Anharmonicity, the long free paths of sound waves, any electrons' heat and a film's interfaces are left out.", "known_error": "It usually reads low, and it failed its check on films. For about 55 bulk oxide glasses at room temperature, it gave a median 0.8 of the measured value, and 0.65 to 1.1 for eight in ten. About a quarter of those were measured as diffusivities, which we multiplied by our own heat capacities. For 19 oxide and nitride films the median was 0.8 too, but that range was 0.5 to 1.6, and it predicted the changes between one laboratory's films no better than assuming none. In–Zn and In–Ga–Zn oxides read 0.45 to 0.75, and no oxide of Hf or Zr could be checked. Other temperatures are nearly unchecked, and the cold values can be much lower still, as Si₃N₄'s was at 100 K.", "at_300_k_w_per_m_k": 0.853, "along_x_y_and_z_at_300_k_w_per_m_k": [0.821, 0.786, 0.95], "by_temperature_w_per_m_k": {"100 K": 0.376, "150 K": 0.552, "200 K": 0.684, "250 K": 0.781, "300 K": 0.853, "400 K": 0.947, "500 K": 1.0, "600 K": 1.04}}, "dielectric_response": {"method": "Perturbation theory in r²SCAN+rVV10 by our DFT code, on a shifted 2×2×2 mesh, with the ions' part from the harmonic modes at Γ. One soft mode can dominate that part in a cell.", "known_error": "These weren't themselves checked against measurements. In 356 oxide cells both constants were a median 2% above those of a method in VASP, whose static constant erred by about 25% against measured oxides. That one was 1.6 to 1.8 times too high for five of nine films with much La or Zr, and only 0.4 to 0.6 of the four highest measured constants, those of Nb₂O₅, SrTa₂O₆, LaLuO₃ and a bismuth borate.", "electronic_dielectric_constant": 3.35, "static_dielectric_constant": 11.6, "mean_born_charges_e": {"Al": 2.99, "Hf": 4.67, "O": -2.02, "Si": 3.42, "Ta": 5.12}}, "run_times": ["r²SCAN+rVV10 relaxation, perturbation theory with a field and Allen–Feldman sums in our DFT code (98 atoms): 438 s on 16 vCPUs (AMD EPYC)."]}